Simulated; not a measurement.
{"formula": "C17H13NO5", "space_group": "P-1", "property": "effective masses", "method": {"name": "r²SCAN+rVV10 without spin–orbit coupling or phonons, as the bare bands' conductivity masses, averaged over each edge's carriers at 300 K", "program": "The DFT code and BoltzTraP2 26.3.1"}, "notes": ["A carrier's mass is the harmonic mean over directions.", "The distance to the next band is the least at one k-point, among the states within 0.1 eV of the edge.", "A density-of-states mass gives the effective density of states at 300 K, and can lie under the conductivity mass where a band isn't parabolic.", "Values are capped at 50 mₑ. A heavier mass is only rough, and the interpolation's noise can make it far too light.", "Coordinates of k are in the reciprocal axes of the conventional cell.", "The remaining notes are on the crystal's structure and ground state.", "In a crystal of molecules, the gap in r²SCAN+rVV10 was typically 35 to 45% narrower than by G₀W₀ in our tests."], "structure": {"cell": {"a": 6.493, "b": 7.129, "c": 15.218, "alpha": 80.46, "beta": 78.42, "gamma": 74.09}, "sites": [["C", "2i", 0.0061, 0.0216, 0.2857], ["C", "2i", 0.008, 0.4674, 0.319], ["C", "2i", 0.0244, 0.6052, 0.1832], ["C", "2i", 0.0408, 0.3638, 0.4068], ["C", "2i", 0.0815, 0.6844, 0.0944], ["C", "2i", 0.0837, 0.2396, 0.957], ["C", "2i", 0.098, 0.7908, 0.4476], ["C", "2i", 0.1139, 0.1493, 0.573], ["C", "2i", 0.1298, 0.6842, 0.5323], ["C", "2i", 0.1626, 0.0357, 0.6524], ["C", "2i", 0.1926, 0.3914, 0.7827], ["C", "2i", 0.2209, 0.9601, 0.3034], ["C", "2i", 0.2575, 0.3064, 0.4294], ["C", "2i", 0.2652, 0.8469, 0.3828], ["C", "2i", 0.2996, 0.2408, 0.9207], ["C", "2i", 0.3601, 0.317, 0.8317], ["C", "2i", 0.4874, 0.7355, 0.8863], ["H", "2i", 0.0454, 0.1788, 0.0267], ["H", "2i", 0.1897, 0.815, 0.7918], ["H", "2i", 0.2483, 0.6847, 0.0664], ["H", "2i", 0.291, 0.6436, 0.5505], ["H", "2i", 0.3283, 0.9859, 0.6649], ["H", "2i", 0.3474, 0.0088, 0.2547], ["H", "2i", 0.348, 0.2512, 0.1152], ["H", "2i", 0.3706, 0.8544, 0.9198], ["H", "2i", 0.4292, 0.7996, 0.3978], ["H", "2i", 0.4238, 0.1794, 0.9629], ["H", "2i", 0.4454, 0.3422, 0.2365], ["H", "2i", 0.4691, 0.5947, 0.9242], ["H", "2i", 0.4741, 0.6797, 0.1972], ["O", "2i", 0.0297, 0.8614, 0.7906], ["O", "2i", 0.2031, 0.4775, 0.6955], ["O", "2i", 0.2812, 0.2009, 0.5134], ["O", "2i", 0.421, 0.3409, 0.3833], ["O", "2i", 0.4418, 0.7542, 0.7974], ["N", "2i", 0.1481, 0.5131, 0.2499]], "relaxed_in": "r²SCAN+rVV10", "starting_structure": "a measured one from the Crystallography Open Database"}, "values": {"electron_mass_mₑ": 19, "electron_masses_by_direction_mₑ": {"at 30° from the normal to the ac plane": 10, "at 5° from [011]": 21, "at 4° from the normal to the bc plane": "over 50"}, "electron_density_of_states_mass_mₑ": 10, "effective_density_of_conduction_states_at_300_K_per_cm3": 8.3e+20, "conduction_bottom_at": "Γ", "distance_to_the_next_conduction_band_eV": 0.2, "hole_mass_mₑ": 17, "hole_masses_by_direction_mₑ": {"at 2° from b": 6.4, "at 10° from c": "over 50", "at 6° from the normal to the bc plane": "over 50"}, "hole_density_of_states_mass_mₑ": 10, "effective_density_of_valence_states_at_300_K_per_cm3": 8e+20, "valence_top_at": "zone-boundary point k = (0.5, 0.5, 0)", "distance_to_the_next_valence_band_eV": 0.19}, "ground_state": {"method": "r²SCAN+rVV10", "program": "dft", "energy_above_hull_meV_per_atom": 230, "magnetic_order": "none"}, "notes_on_the_results": {"notes": ["Electrons, whose edge lies at Γ: 9.99 mₑ at 30° from the normal to the ac plane, 20.6 at 5° from [011] and 90 at 4° from the normal to the bc plane, with a harmonic mean of 18.8. Their density-of-states mass, with all bands and valleys, is 10.3 mₑ. At the edge's own wavevector, the next band lies 0.25 eV higher. Among the states within 0.1 eV of the edge, that vertical distance falls to about 0.20 eV.", "Holes, whose edge lies at the zone-boundary point k = (0.5, 0.5, 0): 6.40 mₑ at 2° from b, 57 at 10° from c and 190 at 6° from the normal to the bc plane, with a harmonic mean of 16.8. Their density-of-states mass, with all bands and valleys, is 10.0 mₑ. At the edge's own wavevector, the next band lies 0.28 eV lower. Among the states within 0.1 eV of the edge, that vertical distance falls to about 0.19 eV."], "on_the_method": {"known_error": "We have no test on crystals of molecules or on bands as narrow as its electrons' and holes', whose masses depend strongly on the functional, and whose real carriers often hop as small polarons."}}, "run_times": {"this_property": ["r²SCAN+rVV10 single point with band energies, 4 runs (72 atoms, 16 k-points): from 37 s (bands at 50 k-points) to 3.2 min (bands at 320 k-points) on 16 vCPUs (Intel Xeon), summing to 8.6 min.", "BoltzTraP2, band interpolation and Boltzmann transport (72 atoms, 4 bands, 202 irreducible k-points): 2 s on 4 vCPUs (Intel Xeon).", "Together these used 2.3 vCPU-hours."]}}